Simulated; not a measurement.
{"material": "TaC on InGaP₂(001)", "family": "semiconductors under one contact", "design": {"semiconductor": "InGaP2", "face": "(001)", "contact": "TaC"}, "name": "TaC on InGaP₂(001)", "semiconductor": "InGaP2", "semiconductor_face": "(001)", "contact": "TaC", "contact_structure": "rock salt", "contact_space_group": "Fm-3m", "spin": "none, so any magnetic order is left out", "terminating_element": null, "segregated_element": null, "method": "Periodic cells of alternating semiconductor and contact, each with two interfaces and its own orientation of the contact, which takes the strain. The learned potential PET-MAD chose each cell's endings and arrangement. Our DFT code then relaxed all but the semiconductor's middle in r²SCAN (PAW, 480 eV). A barrier joins r²SCAN's Fermi level to the bulk's HSE06 band edges through the electrostatic potential in that middle, with spin–orbit coupling in the valence edge. It and the interface energy are means of the cell's two interfaces. The interface energy is against the bulk semiconductor and the strained contact, whose strain energy is the learned potential's, at the chemical potentials given, which are in the middle of any range that is left free, and against the pure element for any added atoms. That with no reservoir has each cell at the potentials that favour it least, of those that the two crystals allow with the difference between the two mixed elements held as given. A relaxation has settled once its forces are under 0.12 eV/Å and the next step promises under 0.03 eV, or once they are under 0.35 eV/Å and two steps have gained under 0.03 eV.", "check_against_measurements": {"summary": "The calculated electron barriers were compared with 84 published values, for cleanly laid metals and a few silicides on 16 semiconductors, and their difference between two semiconductors under one contact was 0.42 eV off (root mean square), or 0.38 eV without two partly finished cases. Diamond, SiC, GaN and ZnO were then set aside, as their barriers had been 0.6 to 1.2 eV off in separate checks of changing the contact, and on the other eleven it was 0.30 eV off, against 0.58 eV for predicting none, with barriers that were 0.16 eV too low on average, and nearly 0.4 eV on ZnS, ZnTe and CdTe. The difference between two contacts on one III–V crystal was worse than predicting none, and so was that between two nitrides or other such compounds on Si or Ge. On Ge, counting a later comparison, six of the seven contacts that were calculated under 0.35 eV measure 0.49 to 0.60. The ordered alloys, InAs, GaSb, AlSb, AlP, BP, BAs, BeTe, CdSe, the polar faces of CdS, compound contacts on any of these but Si and Ge, hole barriers, interface energies and the effect of changing the face are unchecked.", "properties": {"electron barrier": {"bar": "missed, with an error in a change of 0.42 eV, against a bar of 0.40 and 1.50 for predicting no change, once two partly finished cases are counted", "least_change_taken_as_resolved": "0.45 eV"}}, "failed": {"a barrier's change between two contacts on one III–V crystal": "an error in a change of 0.22 eV, against a bar of 0.40 and 0.17 for predicting no change", "a barrier's change between two nitrides or other such compounds on Si or Ge": "an error in a change of 0.36 eV, against a bar of 0.40 and 0.26 for predicting no change"}}, "notes": ["every interface is clean and at 0 K; the search lets the outer 3 to 4 Å of each crystal mix, which for a reactive metal can take up most or all of the contact, as that may be only 11 Å thick", "the search is short and can miss the lowest arrangement, and the barriers have no image lowering or band bending", "the k-mesh is shifted to leave out the zone's centre, so states at a band's very edge aren't sampled; a negative barrier means that the Fermi level lies in the band, and its size is rough", "VASP supplied the band edges' small steps from the k-mesh to the true extrema, and the spin–orbit shift", "the two mixed elements' chemical potentials differ as the energies of formation of InP and GaP do, or as nearly as the contact allows", "InGaP₂ is an ordered crystal, which stands for the alloy with equal parts"], "caution": "Some of these results are doubtful; see the notes after them.", "electron_barrier_eV": 0.69, "hole_barrier_eV": 1.04, "hse06_band_gap_eV": 1.73, "interface_energy_J_per_m2": 0.99, "interface_energy_with_no_reservoir_J_per_m2": 1.83, "values_are": "means over the cells", "cells_without_a_result": 0, "barrier_standard_error_eV": 0.26, "barrier_standard_error_is": "from these cells' scatter", "chemical_potentials_against_the_elements_eV": {"In": -0.35, "Ga": -0.64, "P": -0.35, "Ta": -0.74, "C": -0.74}, "cells": [{"contact_face": "(111)", "contact_strains_percent": [3.6, -0.3], "area_angstrom2": 80.1, "formula": "C45Ga20In21P47Ta54", "electron_barrier_eV": 0.43, "hole_barrier_eV": 1.3, "interface_energy_J_per_m2": 0.85, "rough_electron_barriers_at_the_semiconductors_upper_and_lower_faces_from_the_field_in_its_middle_eV": [0.29, 0.58], "k_mesh": [6, 2, 1], "largest_force_eV_per_angstrom": 0.112, "relaxation_settled": true, "thickest_mixed_layer_angstrom": 0.0, "contact_atoms": 99, "contact_atoms_over_3.6_angstrom_from_the_semiconductors": 63, "structure_from_the_learned_potential": {"lattice_angstrom": [[4.002, 4.002, 0.0], [-12.006, 8.004, 0.0], [0.242, 0.607, 39.38]], "species": ["Ta", "Ta", "Ta", "Ta", "Ta", "Ta", "Ta", "Ta", "Ta", "C", "C", "C", "C", "C", "C", "C", "C", "C", "Ta", "Ta", "Ta", "Ta", "Ta", "Ta", "Ta", "Ta", "Ta", "P", "P", "P", "P", "P", "P", "In", "In", "In", "In", "In", "P", "P", "P", "P", "P", "Ga", "Ga", "Ga", "Ga", "Ga", "P", "P", "P", "P", "P", "In", "In", "In", "In", "In", "P", "P", "P", "P", "P", "Ga", "Ga", "Ga", "Ga", "Ga", "P", "P", "P", "P", "P", "In", "In", "In", "In", "In", "P", "P", "P", "P", "P", "Ga", "Ga", "Ga", "Ga", "Ga", "P", "P", "P", "P", "P", "In", "In", "In", "In", "In", "P", "P", "P", "P", "P", "Ga", "Ga", "Ga", "Ga", "In", "Ga", "P", "P", "P", "P", "P", "P", "Ta", "Ta", "Ta", "Ta", "Ta", "Ta", "Ta", "Ta", "Ta", "C", "C", "C", "C", "C", "C", "C", "C", "C", "Ta", "Ta", "Ta", "Ta", "Ta", "Ta", "Ta", "Ta", "Ta", "C", "C", "C", "C", "C", "C", "C", "C", "C", "Ta", "Ta", "Ta", "Ta", "Ta", "Ta", "Ta", "Ta", "Ta", "C", "C", "C", "C", "C", "C", "C", "C", "C", "Ta", "Ta", "Ta", "Ta", "Ta", "Ta", "Ta", "Ta", "Ta", "C", "C", "C", "C", "C", "C", "C", "C", "C"], "cartesian_positions_angstrom": [[2.615, 2.855, -15.881], [0.35, 5.099, -15.85], [-10.29, 7.708, -15.86], [-4.967, 6.374, -15.846], [-2.757, 4.201, -15.836], [-8.123, 5.475, -15.834], [-7.23, 8.641, -15.831], [-1.869, 7.278, -15.794], [-0.534, 1.951, -15.763], [-5.456, 8.166, -14.619], [1.285, 1.492, -14.584], [-6.323, 5.067, -14.568], [2.154, 4.633, -14.565], [-0.998, 3.749, -14.543], [-8.522, 7.269, -14.546], [-7.601, 10.412, -14.534], [-3.203, 5.994, -14.514], [-4.074, 2.862, -14.51], [0.882, 3.355, -13.483], [-6.706, 6.866, -13.48], [-9.036, 9.092, -13.428], [-4.496, 4.616, -13.39], [-3.683, 7.792, -13.384], [-5.804, 9.961, -13.386], [-0.032, 0.105, -13.379], [-1.398, 5.451, -13.369], [-2.358, 2.406, -13.353], [2.616, 2.933, -11.73], [0.344, 4.838, -11.641], [-2.778, 4.285, -11.585], [-10.24, 7.86, -11.564], [-5.557, 7.948, -11.537], [-2.076, 8.018, -11.486], [-2.005, 2.131, -10.162], [-5.977, 9.901, -9.922], [-5.961, 5.987, -9.871], [-1.94, 6.062, -9.844], [-10.021, 9.712, -9.679], [-0.12, 2.007, -8.398], [-7.995, 6.033, -8.354], [0.093, 6.069, -8.347], [-7.936, 9.93, -8.302], [-3.982, 6.022, -8.307], [-7.98, 7.977, -6.966], [-3.993, 4.019, -6.998], [-3.989, 8.02, -7.025], [-0.036, -0.006, -7.046], [0.0, 4.047, -7.069], [-10.026, 8.008, -5.741], [-2.0, 8.01, -5.716], [-5.977, 8.001, -5.706], [1.986, 3.986, -5.742], [-1.977, 4.007, -5.727], [-6.003, 10.005, -4.164], [-2.001, 6.003, -4.164], [-6.003, 6.003, -4.164], [2.001, 2.001, -4.164], [-2.001, 2.001, -4.164], [-8.004, 6.003, -2.616], [0.0, 6.003, -2.616], [-4.002, 6.003, -2.616], [-8.004, 10.005, -2.616], [0.0, 2.001, -2.616], [-8.004, 8.004, -1.308], [-4.002, 4.002, -1.308], [-4.002, 8.004, -1.308], [0.0, 0.0, -1.308], [0.0, 4.002, -1.308], [-10.005, 8.004, 0.0], [-2.001, 8.004, 0.0], [-6.003, 8.004, 0.0], [2.001, 4.002, 0.0], [-2.001, 4.002, 0.0], [-6.003, 10.005, 1.549], [-2.001, 6.003, 1.549], [-6.003, 6.003, 1.549], [2.001, 2.001, 1.549], [-2.001, 2.001, 1.549], [-8.004, 6.003, 3.098], [0.0, 6.003, 3.098], [-4.002, 6.003, 3.098], [-8.004, 10.005, 3.098], [0.0, 2.001, 3.098], [-8.004, 8.004, 4.406], [-4.002, 4.002, 4.406], [-4.002, 8.004, 4.406], [0.0, 0.0, 4.406], [0.0, 4.002, 4.406], [-10.021, 7.996, 5.75], [-1.997, 8.026, 5.724], [-6.004, 8.004, 5.692], [1.982, 4.009, 5.747], [-1.97, 3.952, 5.712], [-1.93, 5.972, 7.182], [-6.097, 6.045, 7.257], [-5.954, 9.965, 7.263], [1.912, 2.013, 7.287], [-1.966, 1.994, 7.315], [-3.971, 6.106, 8.596], [-8.032, 9.79, 8.684], [0.029, 6.172, 8.828], [-8.026, 5.985, 8.973], [-0.065, 1.862, 8.987], [-7.91, 11.718, 9.935], [-4.066, 4.233, 9.947], [-3.743, 7.899, 10.072], [-8.204, 7.991, 10.241], [0.458, 5.236, 11.138], [-0.437, 2.378, 11.344], [-5.843, 3.967, 11.565], [-10.213, 8.271, 11.582], [2.522, 3.491, 11.654], [-2.554, 4.583, 11.706], [-6.844, 9.096, 11.768], [-4.993, 6.99, 11.794], [-3.048, 6.488, 13.376], [-7.462, 10.912, 13.402], [1.421, 2.034, 13.413], [-3.946, 3.351, 13.467], [-8.396, 7.871, 13.484], [-6.116, 5.577, 13.49], [-0.871, 4.191, 13.49], [2.307, 5.121, 13.536], [-5.321, 8.645, 13.611], [-1.267, 5.997, 14.591], [-4.383, 5.128, 14.605], [-8.83, 9.596, 14.603], [0.076, 0.705, 14.623], [-9.727, 6.51, 14.641], [0.965, 3.81, 14.632], [-3.464, 8.239, 14.653], [-2.173, 2.922, 14.645], [-6.615, 7.374, 14.677], [-7.926, 6.055, 15.885], [-2.602, 4.725, 15.884], [-10.171, 8.274, 15.902], [2.755, 3.35, 15.898], [0.506, 5.589, 15.901], [-1.706, 7.776, 15.911], [-0.352, 2.492, 15.901], [-4.793, 6.903, 15.938], [-7.061, 9.18, 15.941], [1.423, 2.063, 17.191], [-7.469, 10.962, 17.203], [-0.806, 4.272, 17.185], [-1.691, 1.159, 17.175], [-3.016, 6.487, 17.206], [-3.904, 3.379, 17.189], [-5.254, 8.715, 17.198], [-6.139, 5.588, 17.187], [-8.366, 7.835, 17.197], [-2.119, 2.948, 18.473], [0.993, 3.848, 18.477], [-4.346, 5.165, 18.476], [-1.226, 6.059, 18.48], [-6.57, 7.385, 18.476], [-3.46, 8.285, 18.472], [-8.793, 9.627, 18.478], [-9.675, 6.506, 18.475], [0.101, 0.739, 18.473], [-0.328, 2.529, 19.726], [2.782, 3.422, 19.726], [-2.551, 4.735, 19.729], [0.564, 5.633, 19.732], [-4.779, 6.957, 19.726], [-5.668, 3.847, 19.729], [-7.0, 9.184, 19.722], [-7.89, 6.07, 19.728], [-10.115, 8.307, 19.724], [-3.876, 3.419, 20.983], [-0.754, 4.306, 20.987], [-6.098, 5.638, 20.977], [-2.985, 6.524, 20.98], [-8.32, 7.865, 20.972], [-5.209, 8.747, 20.968], [1.46, 2.098, 20.981], [-7.432, 10.983, 20.968], [-1.644, 1.21, 20.979], [-2.075, 3.002, 22.276], [1.035, 3.891, 22.271], [-4.313, 5.2, 22.264], [-1.197, 6.104, 22.264], [-6.538, 7.428, 22.264], [-3.411, 8.312, 22.263], [-8.755, 9.66, 22.245], [-9.65, 6.532, 22.246], [0.156, 0.783, 22.261]]}, "structure_relaxed_in_r2scan": {"lattice_angstrom": [[4.002, 4.002, 0.0], [-12.006, 8.004, 0.0], [0.203, 0.598, 39.428]], "species": ["Ta", "Ta", "Ta", "Ta", "Ta", "Ta", "Ta", "Ta", "Ta", "C", "C", "C", "C", "C", "C", "C", "C", "C", "Ta", "Ta", "Ta", "Ta", "Ta", "Ta", "Ta", "Ta", "Ta", "P", "P", "P", "P", "P", "P", "In", "In", "In", "In", "In", "P", "P", "P", "P", "P", "Ga", "Ga", "Ga", "Ga", "Ga", "P", "P", "P", "P", "P", "In", "In", "In", "In", "In", "P", "P", "P", "P", "P", "Ga", "Ga", "Ga", "Ga", "Ga", "P", "P", "P", "P", "P", "In", "In", "In", "In", "In", "P", "P", "P", "P", "P", "Ga", "Ga", "Ga", "Ga", "Ga", "P", "P", "P", "P", "P", "In", "In", "In", "In", "In", "P", "P", "P", "P", "P", "Ga", "Ga", "Ga", "Ga", "In", "Ga", "P", "P", "P", "P", "P", "P", "Ta", "Ta", "Ta", "Ta", "Ta", "Ta", "Ta", "Ta", "Ta", "C", "C", "C", "C", "C", "C", "C", "C", "C", "Ta", "Ta", "Ta", "Ta", "Ta", "Ta", "Ta", "Ta", "Ta", "C", "C", "C", "C", "C", "C", "C", "C", "C", "Ta", "Ta", "Ta", "Ta", "Ta", "Ta", "Ta", "Ta", "Ta", "C", "C", "C", "C", "C", "C", "C", "C", "C", "Ta", "Ta", "Ta", "Ta", "Ta", "Ta", "Ta", "Ta", "Ta", "C", "C", "C", "C", "C", "C", "C", "C", "C"], "cartesian_positions_angstrom": [[2.597, 2.811, -15.872], [0.36, 5.052, -15.844], [-10.319, 7.656, -15.821], [-5.018, 6.306, -15.84], [-2.777, 4.125, -15.829], [-8.147, 5.409, -15.848], [-7.262, 8.561, -15.785], [-1.889, 7.208, -15.755], [-0.552, 1.889, -15.742], [-5.483, 8.089, -14.578], [1.272, 1.442, -14.567], [-6.366, 5.004, -14.555], [2.138, 4.586, -14.556], [-1.003, 3.694, -14.553], [-8.547, 7.189, -14.557], [-7.625, 10.352, -14.544], [-3.253, 5.92, -14.536], [-4.087, 2.796, -14.546], [0.87, 3.297, -13.448], [-6.789, 6.765, -13.399], [-9.041, 9.025, -13.414], [-4.535, 4.534, -13.396], [-3.703, 7.683, -13.336], [-5.839, 9.915, -13.357], [-0.057, 0.052, -13.356], [-1.419, 5.384, -13.392], [-2.406, 2.35, -13.317], [2.594, 2.874, -11.723], [0.303, 4.858, -11.65], [-2.818, 4.29, -11.59], [-10.275, 7.84, -11.548], [-5.548, 7.888, -11.548], [-2.128, 8.125, -11.442], [-1.888, 2.137, -10.264], [-5.974, 9.857, -9.943], [-5.994, 6.024, -9.795], [-1.933, 6.074, -9.893], [-9.989, 9.658, -9.652], [-0.1, 2.003, -8.393], [-8.028, 6.042, -8.302], [0.133, 6.066, -8.414], [-7.919, 9.921, -8.275], [-3.956, 6.032, -8.302], [-7.991, 7.981, -6.936], [-3.98, 3.996, -7.031], [-3.983, 8.014, -7.011], [-0.045, -0.006, -7.047], [0.002, 4.065, -7.097], [-10.04, 8.012, -5.717], [-1.982, 8.012, -5.71], [-5.977, 8.001, -5.686], [1.975, 3.992, -5.732], [-1.974, 4.011, -5.728], [-6.003, 10.005, -4.164], [-2.001, 6.003, -4.164], [-6.003, 6.003, -4.164], [2.001, 2.001, -4.164], [-2.001, 2.001, -4.164], [-8.004, 6.003, -2.616], [0.0, 6.003, -2.616], [-4.002, 6.003, -2.616], [-8.004, 10.005, -2.616], [0.0, 2.001, -2.616], [-8.004, 8.004, -1.308], [-4.002, 4.002, -1.308], [-4.002, 8.004, -1.308], [0.0, 0.0, -1.308], [0.0, 4.002, -1.308], [-10.005, 8.004, 0.0], [-2.001, 8.004, 0.0], [-6.003, 8.004, 0.0], [2.001, 4.002, 0.0], [-2.001, 4.002, 0.0], [-6.003, 10.005, 1.549], [-2.001, 6.003, 1.549], [-6.003, 6.003, 1.549], [2.001, 2.001, 1.549], [-2.001, 2.001, 1.549], [-8.004, 6.003, 3.098], [0.0, 6.003, 3.098], [-4.002, 6.003, 3.098], [-8.004, 10.005, 3.098], [0.0, 2.001, 3.098], [-8.004, 8.004, 4.406], [-4.002, 4.002, 4.406], [-4.002, 8.004, 4.406], [0.0, 0.0, 4.406], [0.0, 4.002, 4.406], [-10.028, 8.022, 5.745], [-1.997, 8.024, 5.712], [-6.005, 8.015, 5.674], [1.984, 4.024, 5.745], [-1.971, 3.954, 5.71], [-1.933, 5.973, 7.19], [-6.104, 6.052, 7.238], [-5.976, 9.976, 7.248], [1.91, 2.037, 7.314], [-1.965, 2.003, 7.348], [-3.988, 6.139, 8.574], [-8.027, 9.773, 8.697], [0.022, 6.18, 8.841], [-8.036, 6.004, 8.932], [-0.052, 1.886, 9.019], [-7.86, 11.719, 9.925], [-4.084, 4.257, 9.929], [-3.746, 7.942, 10.054], [-8.178, 7.948, 10.274], [0.448, 5.311, 11.168], [-0.311, 2.543, 11.337], [-5.872, 3.985, 11.532], [-10.181, 8.268, 11.596], [2.615, 3.496, 11.662], [-2.606, 4.612, 11.693], [-6.826, 9.131, 11.737], [-4.928, 6.978, 11.796], [-3.039, 6.462, 13.382], [-7.426, 10.897, 13.382], [1.479, 2.062, 13.402], [-3.897, 3.395, 13.452], [-8.366, 7.871, 13.427], [-6.116, 5.585, 13.464], [-0.856, 4.234, 13.446], [2.371, 5.125, 13.499], [-5.248, 8.677, 13.542], [-1.226, 6.006, 14.61], [-4.383, 5.148, 14.609], [-8.799, 9.57, 14.609], [0.108, 0.726, 14.608], [-9.686, 6.502, 14.64], [0.987, 3.84, 14.602], [-3.448, 8.258, 14.653], [-2.128, 2.928, 14.627], [-6.576, 7.396, 14.647], [-7.889, 6.088, 15.871], [-2.604, 4.716, 15.848], [-10.154, 8.277, 15.856], [2.779, 3.356, 15.849], [0.576, 5.617, 15.883], [-1.69, 7.806, 15.874], [-0.304, 2.552, 15.872], [-4.778, 6.92, 15.895], [-7.024, 9.178, 15.888], [1.432, 2.051, 17.184], [-7.466, 10.945, 17.19], [-0.795, 4.272, 17.176], [-1.676, 1.151, 17.171], [-3.01, 6.48, 17.186], [-3.905, 3.371, 17.192], [-5.246, 8.708, 17.187], [-6.141, 5.591, 17.196], [-8.359, 7.826, 17.193], [-2.12, 2.911, 18.506], [0.972, 3.807, 18.524], [-4.361, 5.143, 18.498], [-1.225, 6.029, 18.487], [-6.591, 7.36, 18.526], [-3.462, 8.273, 18.503], [-8.804, 9.6, 18.491], [-9.682, 6.479, 18.502], [0.079, 0.732, 18.48], [-0.338, 2.494, 19.746], [2.778, 3.38, 19.742], [-2.565, 4.719, 19.747], [0.541, 5.609, 19.747], [-4.791, 6.923, 19.743], [-5.687, 3.812, 19.741], [-7.029, 9.161, 19.737], [-7.912, 6.042, 19.749], [-10.135, 8.279, 19.738], [-3.91, 3.393, 20.987], [-0.776, 4.256, 20.998], [-6.133, 5.603, 20.985], [-3.013, 6.505, 21.002], [-8.334, 7.824, 20.998], [-5.241, 8.712, 20.966], [1.422, 2.051, 21.002], [-7.447, 10.936, 20.98], [-1.664, 1.185, 20.965], [-2.11, 2.947, 22.307], [1.0, 3.842, 22.312], [-4.353, 5.147, 22.3], [-1.234, 6.05, 22.302], [-6.582, 7.376, 22.309], [-3.46, 8.257, 22.307], [-8.798, 9.605, 22.293], [-9.695, 6.486, 22.298], [0.108, 0.726, 22.302]]}}, {"contact_face": "(100)", "contact_strains_percent": [0.3, 0.3], "area_angstrom2": 80.1, "formula": "C40Ga20In20P46Ta48", "electron_barrier_eV": 0.95, "hole_barrier_eV": 0.79, "interface_energy_J_per_m2": 1.13, "k_mesh": [4, 4, 1], "largest_force_eV_per_angstrom": 0.078, "relaxation_settled": true, "thickest_mixed_layer_angstrom": 0.0, "contact_atoms": 88, "contact_atoms_over_3.6_angstrom_from_the_semiconductors": 57, "structure_from_the_learned_potential": {"lattice_angstrom": [[4.002, 8.004, 0.0], [-8.004, 4.002, 0.0], [-4.48, 0.343, 37.909]], "species": ["C", "C", "C", "C", "C", "C", "C", "C", "Ta", "Ta", "Ta", "Ta", "Ta", "Ta", "Ta", "Ta", "Ta", "Ta", "Ta", "Ta", "Ta", "Ta", "Ta", "Ta", "C", "C", "C", "P", "P", "P", "P", "P", "P", "In", "In", "In", "In", "In", "P", "P", "P", "P", "P", "Ga", "Ga", "Ga", "Ga", "Ga", "P", "P", "P", "P", "P", "In", "In", "In", "In", "In", "P", "P", "P", "P", "P", "Ga", "Ga", "Ga", "Ga", "Ga", "P", "P", "P", "P", "P", "In", "In", "In", "In", "In", "P", "P", "P", "P", "P", "Ga", "Ga", "Ga", "Ga", "Ga", "P", "P", "P", "P", "P", "In", "In", "In", "In", "In", "P", "P", "P", "P", "P", "Ga", "Ga", "Ga", "Ga", "Ga", "P", "P", "P", "P", "P", "C", "C", "Ta", "C", "C", "Ta", "C", "Ta", "Ta", "Ta", "Ta", "Ta", "Ta", "Ta", "Ta", "Ta", "Ta", "Ta", "Ta", "Ta", "Ta", "C", "C", "C", "C", "C", "C", "C", "C", "Ta", "Ta", "Ta", "Ta", "Ta", "Ta", "Ta", "Ta", "C", "C", "C", "C", "C", "C", "C", "C", "Ta", "Ta", "Ta", "Ta", "Ta", "Ta", "Ta", "Ta", "C", "C", "C", "C", "C", "C", "C", "C"], "cartesian_positions_angstrom": [[-7.0, 3.308, -15.5], [-5.01, 7.315, -15.488], [-0.984, 5.304, -15.446], [-1.999, 8.313, -15.488], [-3.998, 4.298, -15.419], [1.991, 6.297, -15.472], [-3.006, 1.295, -15.446], [0.018, 2.294, -15.467], [-3.998, 9.279, -15.566], [-3.009, 6.278, -15.552], [-1.019, 0.328, -15.551], [-2.022, 3.315, -15.538], [-5.947, 5.308, -15.541], [-4.967, 2.319, -15.556], [0.998, 4.282, -15.44], [-0.023, 7.314, -15.469], [-7.097, 3.295, -13.434], [2.127, 6.321, -13.375], [-0.997, 5.194, -13.352], [-2.114, 8.359, -13.403], [-4.971, 7.396, -13.357], [-0.065, 2.247, -13.387], [-3.936, 4.272, -13.283], [-2.896, 1.332, -13.344], [-3.987, 9.344, -13.3], [-0.996, 0.292, -13.264], [0.979, 4.296, -13.13], [-0.013, 7.301, -12.578], [-6.018, 5.307, -12.35], [-5.075, 2.295, -12.216], [-2.959, 6.321, -12.181], [-1.947, 3.277, -11.892], [1.663, 4.362, -11.448], [-2.006, 1.559, -9.863], [2.015, 6.634, -9.993], [-1.932, 10.604, -9.747], [-2.016, 5.696, -9.85], [-6.014, 5.492, -9.736], [-4.024, 10.01, -8.422], [-0.017, 2.019, -8.328], [0.042, 6.04, -8.407], [-3.965, 2.012, -8.283], [-4.004, 5.984, -8.287], [-3.964, 3.996, -6.956], [-4.001, 8.042, -7.061], [-0.015, -0.01, -7.026], [0.038, 4.036, -7.064], [-0.048, 8.003, -7.019], [-6.008, 3.996, -5.711], [2.015, 4.007, -5.733], [1.982, 7.992, -5.722], [-1.948, 4.011, -5.708], [-2.027, 8.006, -5.714], [-2.001, 10.005, -4.164], [-6.003, 6.003, -4.164], [2.001, 6.003, -4.164], [-2.001, 2.001, -4.164], [-2.001, 6.003, -4.164], [0.0, 10.005, -2.616], [-4.002, 6.003, -2.616], [-4.002, 10.005, -2.616], [0.0, 2.001, -2.616], [0.0, 6.003, -2.616], [-4.002, 4.002, -1.308], [-4.002, 8.004, -1.308], [0.0, 0.0, -1.308], [0.0, 4.002, -1.308], [0.0, 8.004, -1.308], [-6.003, 4.002, 0.0], [2.001, 4.002, 0.0], [2.001, 8.004, 0.0], [-2.001, 4.002, 0.0], [-2.001, 8.004, 0.0], [-2.001, 10.005, 1.549], [-6.003, 6.003, 1.549], [2.001, 6.003, 1.549], [-2.001, 2.001, 1.549], [-2.001, 6.003, 1.549], [0.0, 10.005, 3.098], [-4.002, 6.003, 3.098], [-4.002, 10.005, 3.098], [0.0, 2.001, 3.098], [0.0, 6.003, 3.098], [-4.002, 4.002, 4.406], [-4.002, 8.004, 4.406], [0.0, 0.0, 4.406], [0.0, 4.002, 4.406], [0.0, 8.004, 4.406], [-6.007, 4.009, 5.748], [1.993, 3.978, 5.7], [2.009, 7.983, 5.708], [-1.987, 4.041, 5.698], [-2.011, 7.972, 5.726], [-1.806, 2.027, 7.18], [1.876, 5.968, 7.245], [-2.082, 9.972, 7.27], [-5.946, 6.028, 7.31], [-2.051, 5.993, 7.323], [-3.862, 1.999, 8.574], [-4.166, 9.866, 8.764], [-0.081, 6.001, 8.902], [0.093, 2.053, 8.9], [-3.993, 6.054, 8.998], [-4.234, 3.889, 9.863], [3.932, 7.909, 9.968], [0.117, 8.119, 10.018], [-0.006, 4.052, 10.333], [-4.065, 8.069, 10.499], [-6.071, 3.156, 11.083], [-1.854, 8.882, 11.108], [2.048, 8.105, 11.336], [-1.536, 3.753, 12.246], [1.475, 4.604, 12.276], [-5.443, 5.642, 13.453], [-3.512, 9.669, 13.51], [-2.465, 1.557, 13.482], [0.425, 7.641, 13.517], [-0.406, 0.654, 13.538], [2.527, 6.7, 13.503], [-4.449, 2.627, 13.568], [-4.53, 7.718, 13.544], [-6.503, 3.654, 13.606], [-3.596, 4.563, 13.61], [-1.441, 8.775, 13.631], [0.578, 2.569, 13.621], [-0.453, 5.708, 13.627], [-2.486, 6.651, 15.765], [-5.453, 5.677, 15.762], [-3.512, 9.64, 15.77], [1.539, 4.664, 15.785], [0.51, 7.66, 15.775], [-1.475, 3.639, 15.802], [-0.496, 0.638, 15.796], [-4.436, 2.622, 15.82], [-2.456, 1.63, 15.683], [-4.482, 7.656, 15.681], [2.507, 6.673, 15.696], [-3.481, 4.633, 15.698], [0.533, 2.647, 15.712], [-0.471, 5.639, 15.699], [-6.461, 3.642, 15.761], [-1.499, 8.67, 15.773], [-3.49, 4.649, 17.906], [-2.472, 1.635, 17.933], [0.538, 2.636, 17.909], [-6.478, 3.643, 17.945], [-1.488, 8.651, 17.946], [-0.476, 5.656, 17.884], [2.532, 6.656, 17.93], [-4.475, 7.648, 17.905], [0.524, 7.652, 17.991], [1.529, 4.649, 17.972], [-3.486, 9.653, 18.01], [-2.483, 6.645, 17.964], [-1.476, 3.644, 17.969], [-0.47, 0.644, 18.018], [-5.476, 5.646, 18.005], [-4.474, 2.645, 18.023], [-4.479, 2.644, 20.253], [0.506, 7.643, 20.232], [-0.463, 0.644, 20.263], [-3.467, 9.633, 20.258], [-2.471, 6.651, 20.222], [-1.476, 3.664, 20.217], [1.526, 4.644, 20.239], [-5.458, 5.652, 20.267], [-0.476, 5.647, 20.134], [0.528, 2.646, 20.181], [-4.476, 7.647, 20.205], [-3.473, 4.649, 20.201], [-2.471, 1.646, 20.193], [2.526, 6.647, 20.187], [-6.473, 3.647, 20.196], [-1.477, 8.647, 20.166]]}, "structure_relaxed_in_r2scan": {"lattice_angstrom": [[4.002, 8.004, 0.0], [-8.004, 4.002, 0.0], [-4.572, 0.305, 37.916]], "species": ["C", "C", "C", "C", "C", "C", "C", "C", "Ta", "Ta", "Ta", "Ta", "Ta", "Ta", "Ta", "Ta", "Ta", "Ta", "Ta", "Ta", "Ta", "Ta", "Ta", "Ta", "C", "C", "C", "P", "P", "P", "P", "P", "P", "In", "In", "In", "In", "In", "P", "P", "P", "P", "P", "Ga", "Ga", "Ga", "Ga", "Ga", "P", "P", "P", "P", "P", "In", "In", "In", "In", "In", "P", "P", "P", "P", "P", "Ga", "Ga", "Ga", "Ga", "Ga", "P", "P", "P", "P", "P", "In", "In", "In", "In", "In", "P", "P", "P", "P", "P", "Ga", "Ga", "Ga", "Ga", "Ga", "P", "P", "P", "P", "P", "In", "In", "In", "In", "In", "P", "P", "P", "P", "P", "Ga", "Ga", "Ga", "Ga", "Ga", "P", "P", "P", "P", "P", "C", "C", "Ta", "C", "C", "Ta", "C", "Ta", "Ta", "Ta", "Ta", "Ta", "Ta", "Ta", "Ta", "Ta", "Ta", "Ta", "Ta", "Ta", "Ta", "C", "C", "C", "C", "C", "C", "C", "C", "Ta", "Ta", "Ta", "Ta", "Ta", "Ta", "Ta", "Ta", "C", "C", "C", "C", "C", "C", "C", "C", "Ta", "Ta", "Ta", "Ta", "Ta", "Ta", "Ta", "Ta", "C", "C", "C", "C", "C", "C", "C", "C"], "cartesian_positions_angstrom": [[-6.945, 3.354, -15.483], [-4.943, 7.369, -15.495], [-0.91, 5.362, -15.458], [-1.932, 8.362, -15.474], [-3.929, 4.356, -15.428], [2.072, 6.356, -15.486], [-2.931, 1.354, -15.452], [0.074, 2.357, -15.47], [-3.912, 9.316, -15.518], [-2.924, 6.32, -15.496], [-0.93, 0.402, -15.511], [-1.962, 3.379, -15.497], [-5.881, 5.363, -15.503], [-4.901, 2.39, -15.505], [1.047, 4.325, -15.439], [0.03, 7.377, -15.429], [-7.021, 3.339, -13.398], [2.191, 6.372, -13.364], [-0.928, 5.265, -13.345], [-2.034, 8.422, -13.366], [-4.896, 7.428, -13.335], [0.021, 2.301, -13.385], [-3.895, 4.353, -13.272], [-2.839, 1.372, -13.323], [-3.934, 9.39, -13.249], [-0.927, 0.336, -13.234], [1.06, 4.348, -13.12], [0.058, 7.35, -12.541], [-5.968, 5.369, -12.294], [-5.005, 2.368, -12.172], [-2.884, 6.386, -12.145], [-1.894, 3.326, -11.956], [1.716, 4.414, -11.422], [-2.019, 1.574, -9.896], [2.03, 6.696, -10.018], [-1.918, 10.618, -9.71], [-2.031, 5.812, -9.809], [-6.032, 5.479, -9.715], [-4.029, 9.997, -8.43], [-0.041, 2.021, -8.332], [0.059, 6.046, -8.418], [-3.953, 2.002, -8.27], [-4.018, 5.98, -8.268], [-3.964, 3.986, -6.948], [-4.014, 8.042, -7.052], [-0.022, -0.02, -7.038], [0.033, 4.034, -7.072], [-0.05, 7.996, -7.013], [-6.015, 3.996, -5.712], [2.004, 4.008, -5.729], [1.979, 7.99, -5.718], [-1.947, 4.012, -5.706], [-2.031, 8.007, -5.714], [-2.001, 10.005, -4.164], [-6.003, 6.003, -4.164], [2.001, 6.003, -4.164], [-2.001, 2.001, -4.164], [-2.001, 6.003, -4.164], [0.0, 10.005, -2.616], [-4.002, 6.003, -2.616], [-4.002, 10.005, -2.616], [0.0, 2.001, -2.616], [0.0, 6.003, -2.616], [-4.002, 4.002, -1.308], [-4.002, 8.004, -1.308], [0.0, 0.0, -1.308], [0.0, 4.002, -1.308], [0.0, 8.004, -1.308], [-6.003, 4.002, 0.0], [2.001, 4.002, 0.0], [2.001, 8.004, 0.0], [-2.001, 4.002, 0.0], [-2.001, 8.004, 0.0], [-2.001, 10.005, 1.549], [-6.003, 6.003, 1.549], [2.001, 6.003, 1.549], [-2.001, 2.001, 1.549], [-2.001, 6.003, 1.549], [0.0, 10.005, 3.098], [-4.002, 6.003, 3.098], [-4.002, 10.005, 3.098], [0.0, 2.001, 3.098], [0.0, 6.003, 3.098], [-4.002, 4.002, 4.406], [-4.002, 8.004, 4.406], [0.0, 0.0, 4.406], [0.0, 4.002, 4.406], [0.0, 8.004, 4.406], [-6.01, 4.008, 5.756], [1.991, 3.992, 5.703], [2.012, 7.979, 5.711], [-1.984, 4.049, 5.69], [-2.013, 7.976, 5.722], [-1.803, 2.034, 7.164], [1.893, 5.973, 7.272], [-2.116, 9.965, 7.28], [-5.956, 6.039, 7.313], [-2.05, 5.996, 7.319], [-3.87, 1.999, 8.546], [-4.164, 9.845, 8.825], [-0.082, 6.015, 8.903], [0.078, 2.068, 8.899], [-3.989, 6.066, 8.992], [-4.301, 3.908, 9.772], [3.919, 7.922, 9.968], [0.134, 8.138, 10.007], [-0.006, 4.07, 10.348], [-4.01, 8.023, 10.616], [-6.068, 3.177, 11.079], [-1.806, 8.935, 11.101], [2.046, 8.112, 11.368], [-1.53, 3.782, 12.287], [1.433, 4.597, 12.314], [-5.459, 5.634, 13.462], [-3.514, 9.668, 13.53], [-2.465, 1.598, 13.506], [0.413, 7.66, 13.544], [-0.434, 0.642, 13.578], [2.494, 6.678, 13.536], [-4.473, 2.646, 13.584], [-4.576, 7.732, 13.56], [-6.521, 3.671, 13.623], [-3.6, 4.568, 13.631], [-1.45, 8.804, 13.627], [0.553, 2.576, 13.621], [-0.447, 5.719, 13.642], [-2.487, 6.656, 15.753], [-5.48, 5.715, 15.768], [-3.518, 9.628, 15.76], [1.503, 4.678, 15.75], [0.482, 7.683, 15.767], [-1.493, 3.665, 15.794], [-0.529, 0.67, 15.775], [-4.466, 2.642, 15.804], [-2.483, 1.643, 15.719], [-4.487, 7.669, 15.72], [2.508, 6.682, 15.744], [-3.51, 4.664, 15.723], [0.499, 2.646, 15.725], [-0.493, 5.673, 15.73], [-6.509, 3.664, 15.782], [-1.51, 8.671, 15.785], [-3.515, 4.647, 17.908], [-2.495, 1.669, 17.964], [0.52, 2.665, 17.927], [-6.492, 3.662, 17.963], [-1.504, 8.691, 17.958], [-0.496, 5.653, 17.906], [2.509, 6.662, 17.96], [-4.505, 7.668, 17.913], [0.506, 7.662, 18.013], [1.508, 4.667, 17.978], [-3.503, 9.669, 18.02], [-2.5, 6.66, 17.959], [-1.494, 3.664, 17.971], [-0.497, 0.658, 18.024], [-5.495, 5.664, 18.015], [-4.503, 2.67, 18.026], [-4.494, 2.653, 20.264], [0.484, 7.658, 20.26], [-0.499, 0.669, 20.272], [-3.498, 9.638, 20.272], [-2.491, 6.663, 20.257], [-1.505, 3.679, 20.239], [1.502, 4.664, 20.262], [-5.476, 5.676, 20.287], [-0.497, 5.665, 20.168], [0.507, 2.658, 20.226], [-4.497, 7.664, 20.234], [-3.492, 4.663, 20.219], [-2.491, 1.658, 20.23], [2.509, 6.671, 20.236], [-6.506, 3.67, 20.241], [-1.506, 8.658, 20.188]]}}], "notes_on_the_results": {"notes": ["in cells 1 and 2 the two interfaces together are rich in the semiconductor's anions, as the search could choose among a face's endings and add atoms; a real contact with fewer to draw on could have another barrier", "the search could add or remove atoms at the chemical potentials given, as if from a reservoir, and the interface energy includes what that gained; had the two crystals been their only source, with pure elements left over or the alloy's proportions shifted, the same cells would give 1.83 J/m², or less if those elements reacted in turn", "along (001) this ordered alloy is a stack of pure planes, and the search tried only three of each face's four endings, so which parent compound's layer meets the contact, and a surplus of up to a plane, may come from that limit or from only a slight preference"]}, "run_times": ["structure search with the learned potential PET-MAD, 6 runs (104 to 235 atoms): 563 to 1,263 s each on 16 vCPUs (AMD EPYC).", "r²SCAN relaxation in our DFT code, 2 runs (174 to 187 atoms): 374 to 403 s each on 16 vCPUs (AMD EPYC).", "r²SCAN single point in our DFT code (187 atoms): 899 s on 16 vCPUs (AMD EPYC).", "r²SCAN single point in our DFT code (174 atoms): 356 s on 16 vCPUs (AMD EPYC)."]}